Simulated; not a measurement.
{"formula": "LiDyO2", "space_group": "Pnma", "property": "infrared spectrum", "method": {"name": "r²SCAN, from the harmonic vibrations at Γ and the Born charges", "program": "our DFT code", "known_error": "In our tests of r²SCAN on 200 measured infrared and Raman lines of 41 crystals, half of the frequencies were within 1.6% and nine in ten within 7%, soft ones worst, but no intensity was compared with a measurement; none of those tests used our PAW files with 4f in the core."}, "notes": ["By symmetry, the optical modes are 8Ag + 4B1g + 8B2g + 4B3g, seen in Raman spectra alone; 7B1u + 3B2u + 7B3u, seen in infrared spectra alone; and 4Au, seen in neither.", "Only a few kinds of bond are examined in naming a mode's motion, so it may also stretch others.", "The lines are at their harmonic, transverse frequencies. Stability away from Γ wasn't calculated. Intensities are areas, averaged over directions and for a mole of the formula as it's written. A relative one has the largest as 100, and is null where symmetry forbids the line. Brackets give the direction of the field that is absorbed. Only the main shares of the kinetic energy are given.", "The remaining notes are on the crystal's structure and ground state.", "Dy is calculated as trivalent, with its 4f electrons held in the core, so their moment and levels are left out. Its PAW file is pslibrary's, regenerated with an added f projector that was set by agreement with VASP.", "The gap in r²SCAN is usually too narrow, but the 4f levels that are left out, above all Pr's and Tb's, can really lie inside a wide gap, and make the real one narrower still."], "caution": "The crystal's structure or ground state is in some doubt; see the notes after the results.", "structure": {"cell": {"a": 11.147, "b": 3.366, "c": 5.266}, "sites": [["Li", "4c", 0.0665, 0.25, 0.0962], ["Dy", "4c", 0.3597, 0.25, 0.0457], ["O", "4c", 0.0266, 0.25, 0.7421], ["O", "4c", 0.2049, 0.25, 0.3056]], "relaxed_in": "r²SCAN", "starting_structure": "a calculated one from the Materials Project"}, "values": {"infrared_active_lines": 17, "strongest_line_cm-1": 251, "its_intensity_km_per_mol": 850, "total_intensity_km_per_mol": 2816, "highest_polar_longitudinal_frequency_cm-1": 708, "lines": [{"frequency_cm-1": 57, "symmetry": "Au", "relative_intensity": null, "raman_active": false, "kinetic_energy": "Dy 83%"}, {"frequency_cm-1": 75, "symmetry": "Ag", "relative_intensity": null, "raman_active": true, "kinetic_energy": "Dy 89%"}, {"frequency_cm-1": 80, "symmetry": "B3g", "relative_intensity": null, "raman_active": true, "kinetic_energy": "Dy 93%"}, {"frequency_cm-1": 93, "symmetry": "B1g", "relative_intensity": null, "raman_active": true, "kinetic_energy": "Dy 95%"}, {"frequency_cm-1": 116, "symmetry": "B3u (∥ a)", "relative_intensity": 2, "raman_active": false, "kinetic_energy": "Dy 76%, O 18%"}, {"frequency_cm-1": 143, "symmetry": "B2g", "relative_intensity": null, "raman_active": true, "kinetic_energy": "Dy 92%"}, {"frequency_cm-1": 147, "symmetry": "B1u (∥ c)", "relative_intensity": 0, "raman_active": false, "kinetic_energy": "Dy 95%"}, {"frequency_cm-1": 151, "symmetry": "B2g", "relative_intensity": null, "raman_active": true, "kinetic_energy": "Dy 96%"}, {"frequency_cm-1": 154, "symmetry": "Ag", "relative_intensity": null, "raman_active": true, "kinetic_energy": "Dy 77%"}, {"frequency_cm-1": 204, "symmetry": "Au", "relative_intensity": null, "raman_active": false, "kinetic_energy": "Li 83%", "motion": "stretches Li–O"}, {"frequency_cm-1": 204, "symmetry": "B2u (∥ b)", "relative_intensity": 0, "raman_active": false, "kinetic_energy": "Li 82%"}, {"frequency_cm-1": 239, "symmetry": "B1u (∥ c)", "relative_intensity": 12, "raman_active": false, "kinetic_energy": "O 68%, Li 28%"}, {"frequency_cm-1": 240, "symmetry": "B3u (∥ a)", "relative_intensity": 43, "raman_active": false, "kinetic_energy": "O 63%, Dy 26%"}, {"frequency_cm-1": 249, "symmetry": "Ag", "relative_intensity": null, "raman_active": true, "kinetic_energy": "O 75%, Dy 24%"}, {"frequency_cm-1": 251, "symmetry": "B2u (∥ b)", "relative_intensity": 100, "raman_active": false, "kinetic_energy": "O 78%", "motion": "stretches Li–O"}, {"frequency_cm-1": 262, "symmetry": "Au", "relative_intensity": null, "raman_active": false, "kinetic_energy": "O 86%", "motion": "stretches Li–O"}, {"frequency_cm-1": 286, "symmetry": "B3g", "relative_intensity": null, "raman_active": true, "kinetic_energy": "O 64%, Li 33%", "motion": "stretches Li–O"}, {"frequency_cm-1": 287, "symmetry": "B1g", "relative_intensity": null, "raman_active": true, "kinetic_energy": "O 61%, Li 36%", "motion": "stretches Li–O"}, {"frequency_cm-1": 307, "symmetry": "B1u (∥ c)", "relative_intensity": 23, "raman_active": false, "kinetic_energy": "O 86%"}, {"frequency_cm-1": 320, "symmetry": "B2g", "relative_intensity": null, "raman_active": true, "kinetic_energy": "O 94%"}, {"frequency_cm-1": 332, "symmetry": "B3u (∥ a)", "relative_intensity": 12, "raman_active": false, "kinetic_energy": "O 87%"}, {"frequency_cm-1": 345, "symmetry": "Ag", "relative_intensity": null, "raman_active": true, "kinetic_energy": "Li 52%, O 45%", "motion": "stretches Li–O"}, {"frequency_cm-1": 356, "symmetry": "B2g", "relative_intensity": null, "raman_active": true, "kinetic_energy": "Li 85%", "motion": "stretches Li–O"}, {"frequency_cm-1": 365, "symmetry": "B1g", "relative_intensity": null, "raman_active": true, "kinetic_energy": "Li 51%, O 49%"}, {"frequency_cm-1": 367, "symmetry": "B3g", "relative_intensity": null, "raman_active": true, "kinetic_energy": "Li 66%, O 34%"}, {"frequency_cm-1": 378, "symmetry": "B3g", "relative_intensity": null, "raman_active": true, "kinetic_energy": "O 96%"}, {"frequency_cm-1": 388, "symmetry": "B2u (∥ b)", "relative_intensity": 18, "raman_active": false, "kinetic_energy": "O 98%"}, {"frequency_cm-1": 393, "symmetry": "B1u (∥ c)", "relative_intensity": 10, "raman_active": false, "kinetic_energy": "O 64%, Li 30%"}, {"frequency_cm-1": 395, "symmetry": "B1g", "relative_intensity": null, "raman_active": true, "kinetic_energy": "O 86%"}, {"frequency_cm-1": 395, "symmetry": "B2g", "relative_intensity": null, "raman_active": true, "kinetic_energy": "O 94%"}, {"frequency_cm-1": 398, "symmetry": "Au", "relative_intensity": null, "raman_active": false, "kinetic_energy": "O 97%"}, {"frequency_cm-1": 400, "symmetry": "Ag", "relative_intensity": null, "raman_active": true, "kinetic_energy": "O 72%, Li 23%"}, {"frequency_cm-1": 417, "symmetry": "B3u (∥ a)", "relative_intensity": 0, "raman_active": false, "kinetic_energy": "O 93%"}, {"frequency_cm-1": 434, "symmetry": "B3u (∥ a)", "relative_intensity": 35, "raman_active": false, "kinetic_energy": "Li 84%", "motion": "stretches Li–O"}, {"frequency_cm-1": 486, "symmetry": "Ag", "relative_intensity": null, "raman_active": true, "kinetic_energy": "O 79%, Li 20%"}, {"frequency_cm-1": 495, "symmetry": "B2g", "relative_intensity": null, "raman_active": true, "kinetic_energy": "O 82%, Li 16%", "motion": "stretches Li–O"}, {"frequency_cm-1": 502, "symmetry": "B1u (∥ c)", "relative_intensity": 25, "raman_active": false, "kinetic_energy": "O 96%"}, {"frequency_cm-1": 505, "symmetry": "Ag", "relative_intensity": null, "raman_active": true, "kinetic_energy": "O 98%"}, {"frequency_cm-1": 521, "symmetry": "B1u (∥ c)", "relative_intensity": 27, "raman_active": false, "kinetic_energy": "Li 75%, O 23%", "motion": "stretches Li–O"}, {"frequency_cm-1": 570, "symmetry": "B3u (∥ a)", "relative_intensity": 11, "raman_active": false, "kinetic_energy": "Li 86%", "motion": "stretches Li–O"}, {"frequency_cm-1": 607, "symmetry": "B2g", "relative_intensity": null, "raman_active": true, "kinetic_energy": "Li 66%, O 33%", "motion": "stretches Li–O"}, {"frequency_cm-1": 613, "symmetry": "B3u (∥ a)", "relative_intensity": 5, "raman_active": false, "kinetic_energy": "O 96%"}, {"frequency_cm-1": 621, "symmetry": "Ag", "relative_intensity": null, "raman_active": true, "kinetic_energy": "Li 93%", "motion": "stretches Li–O"}, {"frequency_cm-1": 624, "symmetry": "B1u (∥ c)", "relative_intensity": 5, "raman_active": false, "kinetic_energy": "Li 56%, O 42%", "motion": "stretches Li–O"}, {"frequency_cm-1": 682, "symmetry": "B2g", "relative_intensity": null, "raman_active": true, "kinetic_energy": "O 72%, Li 25%"}]}, "ground_state": {"method": "r²SCAN", "program": "our DFT code", "energy_above_hull_meV_per_atom": 0, "magnetic_order_without_4f_moments": "none"}, "notes_on_the_results": {"notes": ["The Born charges, as means over directions and each element's atoms, are 1.00 for Li, 3.73 for Dy and −2.36 for O. A line's dipole needn't follow from the mean Born charges, since their principal values run from −3.20 to −1.48 for O.", "The remaining notes are on the crystal's structure and ground state.", "Learned potentials relaxed some other structures of this formula and put them higher, and DFT didn't calculate them, so one may still be lower."]}, "run_times": {"this_property": ["Our DFT code, r²SCAN DFPT Γ-point phonons, permittivity and Born charges with their ground state (16 atoms, 48 k-points, 192-point k-mesh for the field's response in a reduced basis, 448-point k-mesh for the sum of the electric susceptibility): 2.1 min on 16 vCPUs (AMD EPYC)."]}}